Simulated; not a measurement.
{"material": "amorphous Sb₁₇Te₄₇Se₃₆", "nominal_atomic_percent": {"Sb": 17.0, "Se": 36.0, "Te": 47.0}, "how_its_cells_were_made": "A learned potential (a NEP) cooled 6 melts of about 100 atoms (starting temperature 1200 K) at 0.7 K/ps, under 0.3 GPa, and another, PET-MAD, annealed them. VASP, in r²SCAN+rVV10 without spin, then relaxed each glass's atoms and volume at 0 K. The melts were cooled under a load, which was chosen to bring six trial glasses near their measured densities. So fast a quench leaves more disorder than a real glass has, and the composition may really crystallise or unmix.", "cell": "Number 1 of 6. One cell's values scatter about the glass's.", "atoms_in_the_cell": {"Sb": 16, "Se": 35, "Te": 46}, "structure": {"method": "A learned potential's quench, last relaxed in r²SCAN+rVV10 by our DFT code.", "cubic_cell_side_angstrom": 14.805, "positions_angstrom": {"Sb": [[7.27, 13.13, 10.23], [7.41, 6.56, 1.46], [6.6, 13.38, 0.73], [4.79, 4.44, 14.63], [8.39, 13.55, 4.76], [9.16, 2.88, 1.04], [0.73, 11.46, 0.26], [7.44, 10.2, 2.88], [6.76, 10.09, 13.51], [9.08, 5.16, 9.74], [3.01, 9.5, 2.83], [0.42, 12.35, 8.22], [1.47, 9.12, 6.46], [12.47, 9.65, 5.88], [12.28, 7.68, 9.1], [7.89, 7.47, 5.31]], "Se": [[5.19, 11.18, 0.57], [14.45, 13.83, 0.18], [3.07, 5.19, 1.98], [5.24, 11.51, 10.73], [14.67, 11.05, 5.68], [8.79, 12.55, 2.27], [8.52, 9.23, 0.45], [10.12, 6.67, 7.86], [6.27, 14.1, 7.96], [0.86, 5.34, 11.8], [11.19, 11.97, 5.23], [13.87, 7.24, 7.19], [6.62, 0.53, 4.01], [3.6, 10.19, 5.26], [6.38, 4.03, 1.78], [8.5, 2.74, 7.12], [2.3, 13.53, 6.97], [4.5, 2.22, 6.64], [8.7, 5.28, 4.23], [9.53, 9.0, 3.94], [11.77, 2.41, 0.33], [14.52, 3.56, 5.61], [5.97, 7.72, 3.52], [8.23, 1.39, 13.9], [11.86, 10.14, 8.34], [1.95, 10.3, 8.76], [1.97, 8.27, 14.28], [6.15, 0.29, 11.54], [5.51, 7.03, 14.57], [1.96, 11.85, 2.52], [12.33, 2.66, 7.73], [6.78, 11.68, 5.34], [10.85, 2.09, 4.28], [7.78, 12.49, 13.27], [11.24, 4.49, 10.96]], "Te": [[13.9, 8.07, 14.09], [2.36, 9.54, 12.17], [12.5, 13.54, 1.77], [4.45, 7.28, 6.87], [13.83, 10.17, 12.29], [0.55, 4.94, 1.11], [11.13, 6.23, 1.69], [9.24, 9.68, 10.79], [4.5, 1.14, 14.7], [2.65, 12.47, 13.03], [10.46, 13.74, 14.57], [6.5, 3.75, 5.74], [12.57, 5.62, 3.97], [13.35, 2.62, 3.6], [11.79, 0.26, 12.56], [5.45, 10.28, 8.52], [10.93, 2.13, 9.8], [14.38, 14.75, 4.21], [14.78, 1.42, 10.77], [9.03, 5.03, 13.99], [12.16, 13.96, 6.49], [8.16, 7.25, 11.49], [14.66, 4.12, 9.71], [10.59, 4.04, 5.98], [8.22, 10.43, 8.24], [5.7, 5.5, 8.59], [7.14, 3.44, 12.65], [0.58, 13.13, 11.25], [12.5, 4.77, 14.56], [1.07, 0.98, 6.38], [3.13, 0.76, 2.27], [2.86, 1.18, 9.95], [4.79, 13.62, 3.47], [10.31, 13.94, 8.68], [13.48, 9.38, 1.83], [5.72, 1.48, 9.2], [4.89, 6.77, 10.98], [2.16, 6.99, 10.36], [3.42, 3.72, 4.13], [0.54, 7.99, 3.3], [0.58, 2.2, 0.58], [2.09, 1.72, 13.09], [11.36, 9.61, 13.79], [11.88, 12.93, 10.75], [2.37, 5.71, 5.78], [2.41, 3.43, 8.23]]}}, "density": {"method": "The volume that VASP's r²SCAN+rVV10 gave after the learned potential's quench.", "known_error": "It was about 4% under the measured density in 32 chalcogenide glasses and films.", "g_per_cm3": 5.41}, "thermal_conductivity": {"method": "Calculated by the harmonic theory of Allen and Feldman, in r²SCAN+rVV10 without spin, by our plane-wave PAW DFT code. That relaxed the cell's atoms again at its volume, to 0.003 eV/Å, and found its force constants by perturbation theory, at 300 eV and Γ. They were interpolated to 4×4×4 wavevectors, with the long-ranged forces of the Born charges. A mode's diffusivity sums its couplings to the others by the heat flux, and we gave that sum's delta function a Gaussian's standard deviation of 0.29 meV, which is four spacings of the lower half of the modes. The modes have Bose–Einstein statistics, and the structure is frozen at every temperature. Anharmonicity, the long free paths of sound waves, any electrons' heat and a film's interfaces are left out.", "known_error": "It usually reads low, and it failed its check on changes. For about 35 chalcogenide glasses and films at room temperature, it gave a median of about 0.75 of the measured value, and 0.6 to 1.15 for eight in ten. Most bulk selenides read about 0.7, as did Ge₂Sb₂Te₅, the best-measured film, while one laboratory's films and two Te-rich glasses mostly read high. It followed the changes among bulk Ge–Ga–Se glasses, but among like tellurides it did worse than assuming none. Other temperatures are unchecked, and many such glasses soften or crystallise below 600 K.", "cautions": ["Some of these results are doubtful; see the notes after them."], "at_300_k_w_per_m_k": 0.15, "along_x_y_and_z_at_300_k_w_per_m_k": [0.148, 0.15, 0.151], "by_temperature_w_per_m_k": {"100 K": 0.139, "150 K": 0.145, "200 K": 0.148, "250 K": 0.149, "300 K": 0.15, "400 K": 0.15, "500 K": 0.15, "600 K": 0.151}, "notes_on_the_results": {"cautions": ["In this cell, some interpolated modes away from Γ are imaginary, and are left out."]}}, "dielectric_response": {"method": "Perturbation theory in r²SCAN+rVV10 by our DFT code, on one shifted k-point, with the ions' part from the harmonic modes at Γ. One soft mode can dominate that part in a cell.", "known_error": "These weren't checked against measurements, and defect levels in a quenched cell's gap can inflate them. In 99 chalcogenide cells the electronic constant was a median 6% above that of a method in VASP, and the static one 9%. In this cell, the program warned that the k-points may be too few for this response.", "electronic_dielectric_constant": 16.6, "static_dielectric_constant": 43.0, "mean_born_charges_e": {"Sb": 3.42, "Se": -2.15, "Te": 0.45}}, "run_times": ["r²SCAN+rVV10 relaxation, perturbation theory with a field and Allen–Feldman sums in our DFT code (97 atoms): 1,146 s on 16 vCPUs (AMD EPYC)."]}